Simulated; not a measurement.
{"formula": "BaCu4S4", "space_group": "I4/m", "property": "Bader charges", "method": {"name": "r²SCAN, with Bader's analysis of the density", "program": "our DFT code", "known_error": "In our tests on over 100 crystals, our DFT code's and VASP's mean charges of an element differed by 0.01 e in the median, and by about 0.3 e at most, in perchlorates, where our DFT code's match a calculation with all the electrons."}, "notes": ["A Bader charge is not an oxidation state: in a salt it's usually smaller, and in an alloy it also counts how the atoms share the space.", "Our own script averages the atoms' charges, and gives any maximum of the density on a bond between two like atoms of a non-metal or metalloid to those atoms.", "Electrons between the atoms, as in an electride, count as an atom's unless the density has a maximum there."], "structure": {"cell": {"a": 9.415, "c": 3.827}, "sites": [["Ba", "2a", 0, 0, 0], ["Cu", "8h", 0.189, 0.3473, 0], ["S", "8h", 0.2308, 0.5843, 0]], "relaxed_in": "r²SCAN", "starting_structure": "a calculated one from the Alexandria database"}, "values": {"mean_charges_e": {"Ba": 1.46, "Cu": 0.58, "S": -0.95}, "mean_basin_volumes_Å3": {"Ba": 24.9, "Cu": 12.9, "S": 23.2}}, "ground_state": {"method": "r²SCAN", "program": "our DFT code", "energy_above_hull_meV_per_atom": 14, "magnetic_order": "none"}, "run_times": {"this_property": ["Our DFT code, r²SCAN single point with Bader charges (9 atoms, 648 k-points): 26 s on 4 vCPUs (AMD EPYC)."]}}